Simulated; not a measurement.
{"formula": "MnRh4Ga5", "space_group": "P4/mmm", "property": "magnetic moments under pressure", "method": {"name": "r²SCAN, from cells of slightly less and more volume with the shape and atoms relaxed, at 0 K", "program": "dft", "known_error": "In our tests of r²SCAN on three strongly magnetic metals, the net moment's fall with pressure was within 12% of the measured one in two of them, but three times too small in YFe₂, and in 29 crystals whose d ln m/d ln V was 1 or more, another meta-GGA found no magnetic order in half, and typically differed by a factor of two in the rest."}, "notes": ["The remaining notes are on the crystal's structure and ground state.", "r²SCAN can give a metal moments that are too large, or that the real one lacks, and can choose the wrong order."], "caution": "The crystal's structure or ground state is in some doubt; see the notes after the results.", "values": {"log_moment_slope_with_log_volume": 1.48, "hydrostatic_bulk_modulus_GPa": 168}, "structure": {"cell": {"a": 2.966, "c": 15.515}, "sites": [["Mn", "1a", 0, 0, 0], ["Rh", "2g", 0, 0, 0.2062], ["Rh", "2g", 0, 0, 0.4025], ["Ga", "1d", 0.5, 0.5, 0.5], ["Ga", "2h", 0.5, 0.5, 0.1048], ["Ga", "2h", 0.5, 0.5, 0.3025]], "relaxed_in": "r²SCAN", "starting_structure": "a calculated one from the Alexandria database"}, "ground_state": {"method": "r²SCAN", "program": "dft", "energy_above_hull_meV_per_atom": 38, "magnetic_order": "ferromagnetic", "kind_of_order_is_decided_in_this_method": false}, "notes_on_the_results": {"notes": ["With 2% less and more volume (steps of 0.02 in ln V), and the shape and atoms relaxed, in the same magnetic order, the pressure changes by +3.56 and −3.17 GPa, which is a bulk modulus of 168 GPa. Each 1% of volume changes a by 0.30% and c by 0.40%.", "The integral of the spin density's size, which is 0.41 μB per atom, changes by −2.99% when squeezed and by +2.93% when stretched, so d ln m/d ln V is 1.48. The net moment changes by −0.027 and +0.036 μB per formula unit.", "The remaining notes are on the crystal's structure and ground state.", "The magnetic order is undecided, since the lowest states are too close to rank with confidence."]}, "run_times": {"this_property": ["r²SCAN relaxation in a fixed cell, 7 runs (10 atoms, 676 k-points, spin-polarised): from 17 s (2 steps) to 29 s (4 steps) on 16 vCPUs (AMD EPYC), summing to 2.7 min."]}}